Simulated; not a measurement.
{"formula": "Pd4Cu2Ag", "space_group": "R-3m", "property": "relaxed structure and formation energy", "method": {"name": "r²SCAN", "program": "dft", "known_error": "On alloys and other crystals with few anions or none in our tests, it missed measured formation enthalpies by 0.05 eV per atom and volumes by 1.5% on average. Its competing phases and elements may have used any of our builds. Put on one zero, their energies agreed within 0.13 meV per atom in nine of ten, but about one magnetic run in fifty ended in another state."}, "notes": ["A learned potential took the relaxation's first steps, and DFT finished it. No distortion of lower symmetry was looked for, except any that an order of spins or orbitals brings, so the crystal may be unstable against one.", "The hull is built from a list of measured and predicted phases of these elements, in the same method. Most of those were relaxed by a learned potential and then loosely by DFT, which in a few left the potential's cell as it was.", "In our tests the cohesive energies of 22 transition metals missed by 0.4 eV per atom on average, and a compound carries its elements' errors in proportion.", "The states at the Fermi level are averaged over about 0.1 eV.", "A label such as Pd1 counts that element's sites, in the structure's order.", "The formation energy is relative to fcc Pd (ferromagnetic in r²SCAN, unlike the real metal; the moments lower that metal by about 10 meV per Pd atom), fcc Cu and fcc Ag.", "Our list of phases has no other structure of this formula, so none was compared."], "structure": {"cell": {"a": 2.749, "c": 46.128}, "sites": [["Pd", "6c", 0, 0, 0.192], ["Pd", "6c", 0, 0, 0.3849], ["Cu", "6c", 0, 0, 0.0965], ["Ag", "3a", 0, 0, 0]], "relaxed_in": "r²SCAN", "before_relaxation": {"source": "a calculated one from the Alexandria database", "space_group": "R-3m", "cell": {"a": 2.783, "c": 46.731}, "sites": [["Pd", "6c", 0, 0, 0.1918], ["Pd", "6c", 0, 0, 0.3848], ["Cu", "6c", 0, 0, 0.0966], ["Ag", "3a", 0, 0, 0]]}}, "values": {"formation_energy_eV_per_atom": -0.053, "energy_above_hull_meV_per_atom": 39, "cohesive_energy_eV_per_atom": 3.92, "band_gap_eV": 0.0, "states_at_fermi_level_per_eV_per_atom": 0.73, "unenhanced_sommerfeld_coefficient_mJ_per_K2_per_mol_of_atoms": 1.71, "density_g_per_cm3": 10.9, "volume_Å3_per_atom": 14.37, "magnetic_order": "none", "dimensions_of_bonding": 3, "is_polar": false, "nearest_neighbours_Å": {"Pd–Cu": 2.61, "Ag–Ag": 2.75}, "neighbours": {"Pd1": "3 Cu at 2.61 Å and 9 Pd (6 at 2.75 and 3 at 2.83 Å) [anticuboctahedron]", "Pd2": "3 Cu at 2.61 Å, 6 Pd at 2.75 Å and 3 Ag at 2.86 Å [anticuboctahedron]", "Cu": "6 Pd at 2.61 Å and 6 Cu at 2.75 Å [cuboctahedron]", "Ag": "6 Ag at 2.75 Å and 6 Pd at 2.86 Å [cuboctahedron]"}, "lowest_mixture_of_other_formulas": [{"formula": "PdCu", "space_group": "Pm-3m", "share_of_atoms": 0.571, "formation_energy_eV_per_atom": -0.124, "structure_is_from": "the Materials Project"}, {"formula": "PdAg", "space_group": "R-3m", "share_of_atoms": 0.286, "formation_energy_eV_per_atom": -0.076, "structure_is_from": "the Materials Project"}, {"formula": "Pd", "share_of_atoms": 0.143}], "energy_above_that_mixture_meV_per_atom": 39}, "notes_on_the_results": {"notes": ["No lower state came from starting with parallel or opposed spins."]}, "run_times": {"relaxation_and_ground_state": ["The learned potential PET-MAD, first guess at the structure, which DFT may not use (7 atoms): 10 s on 4 vCPUs (AMD EPYC).", "r²SCAN single point, 10 runs (7 atoms): from 8 s (338 k-points, light settings) to 21 s (338 k-points, spin-polarised, light settings) on 4 vCPUs (AMD EPYC), summing to 2.4 min.", "r²SCAN single point, 2 runs (14 atoms, 196 k-points, spin-polarised, light settings): 19 to 21 s each on 16 vCPUs (AMD EPYC).", "r²SCAN relaxation (7 atoms, 392 k-points, 4 steps): 15 s on 4 vCPUs (AMD EPYC).", "r²SCAN single point with band energies (7 atoms, 484 k-points, bands at 266 k-points): 26 s on 4 vCPUs (AMD EPYC).", "Together these used 24 vCPU-minutes."]}}